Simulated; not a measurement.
{"formula": "CsEu2Cl5", "space_group": "I4/mcm", "property": "orbital make-up of the electronic states", "method": {"name": "r²SCAN+rVV10, with Löwdin's projections of the states", "program": "our DFT code", "known_error": "In our tests on 61 crystals, our DFT code and VASP agreed within 0.05 eV on a centre and 1 point on a share nine times in ten, but another choice of orbitals often changes a share by 10 to 60% of itself, and typically moves a centre by 0.1 eV, or by 0.3 for an early metal's d and 0.7 for a metal's p."}, "notes": ["Our DFT code projects the states on free atoms' orbitals, made orthogonal by Löwdin's method, and our own script averages over energy, so counts and shares are approximate.", "A shell's centre is the mean energy of the middle 80% of its filled states, over all its element's atoms, and its marks are the means around their 10% and 90% points. Its count includes its share of the bonds, so a formally empty shell has one too.", "Energies are from the valence-band top, and states are counted down to −12 eV, or −17 for Cs 5p, Eu 5d and Cl 3p. A shell may have gaps between its marks, so its centre is a mean and needn't be a level. Weight in a distant band can pull a mark far out, and the centre too.", "The shares of the highest filled and the lowest empty state are means over any states that are degenerate with them. Those within 0.3 eV can differ, since a flatter band nearby can outweigh that state.", "The rest of the states lies in shells that aren't named, such as most elements' outer s, or in no orbital, as between the atoms. Most metals' empty p shells aren't projected on, so their neighbours' counts and shares take in part of that weight.", "The empty d shell of Cs isn't projected on, so the other atoms' shares take in part of that weight.", "The d shell of Eu is wide enough to take in part of the neighbours' states, so its weight in the filled states can be too high.", "These states are calculated without spin–orbit coupling, which would split Cs 5p and Eu 4f.", "The remaining notes are on the crystal's structure and ground state.", "r²SCAN can make the volume of a compound of divalent Eu 5% too small.", "r²SCAN puts europium's filled 4f states too high, so the real gap may be much wider than r²SCAN's.", "r²SCAN+rVV10 can choose the wrong magnetic order, or give one to a crystal that really has none."], "caution": "The crystal's structure or ground state is in some doubt; see the notes after the results.", "values": {"filled_shells": {"Cs 5p": {"electrons_per_atom": 6.0, "centre_eV": -9.7, "lower_mark_eV": -9.8, "upper_mark_eV": -9.2}, "Eu 5d": {"electrons_per_atom": 0.9, "centre_eV": -5.54, "lower_mark_eV": null, "upper_mark_eV": -4.2}, "Eu 4f": {"electrons_per_atom": 7.0, "centre_eV": -0.08, "lower_mark_eV": -0.2, "upper_mark_eV": 0.0}, "Cl 3p": {"electrons_per_atom": 5.5, "centre_eV": -5.1, "lower_mark_eV": -6.1, "upper_mark_eV": -4.3}}, "shares_within_0.3_eV_of_the_valence_band_top_percent": {"Eu 4f": 99, "Cl 3p": 1, "Eu 5d": 1}, "shares_within_0.3_eV_of_the_conduction_band_bottom_percent": {"Eu 5d": 86, "Eu 4f": 5, "Cl 3p": 3, "the rest": 7}, "shares_of_the_highest_filled_state_percent": {"Eu 4f": 98, "Cl 3p": 1}, "shares_of_the_lowest_empty_state_percent": {"Eu 5d": 87, "Eu 4f": 5, "Cl 3p": 1, "the rest": 7}, "other_spins_edge_below_the_valence_band_top_eV": 4.12, "other_spins_edge_above_the_conduction_band_bottom_eV": 0.67, "top_and_bottom_have_opposite_spins": false}, "structure": {"cell": {"a": 8.03, "c": 14.343}, "sites": [["Cs", "4a", 0, 0, 0.25], ["Eu", "8h", 0.1579, 0.6579, 0], ["Cl", "4c", 0, 0, 0], ["Cl", "16l", 0.146, 0.646, 0.3759]], "relaxed_in": "r²SCAN+rVV10", "starting_structure": "a calculated one, made by putting other elements into a structure from the Materials Project or the Crystallography Open Database and relaxing it with the learned potential PET-OMat"}, "ground_state": {"method": "r²SCAN+rVV10", "program": "our DFT code", "energy_above_hull_meV_per_atom": 0, "magnetic_order": "ferromagnetic", "kind_of_order_is_decided_in_this_method": false}, "notes_on_the_results": {"notes": ["Part of Eu 5d lies far down, among the s bands, which pull its lower mark down to −8.5 eV, so that isn't given as a value.", "The highest energy at which Cs 5p holds most of the states is −9.62 eV, and the next band begins 3.00 eV above that.", "The remaining notes are on the crystal's structure and ground state.", "The magnetic order is undecided, since the lowest states are too close to rank with confidence."]}, "run_times": {"this_property": ["Our DFT code, r²SCAN+rVV10 single point with density of states (16 atoms, 4×4×4 k-mesh, 8×8×8 k-mesh for the density of states, spin-polarised): 1.7 min on 16 vCPUs (Intel Xeon)."]}}